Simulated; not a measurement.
{"formula": "Pb3O4", "space_group": "P4_2/mbc", "property": "dielectric response", "method": {"name": "r²SCAN perturbation theory, at 0 K", "program": "dft", "known_error": "In our tests of r²SCAN on salts of Pb or Bi, without spin–orbit coupling, the static permittivity was typically 17% from the measured one and up to 68% (12 crystals), and no electronic permittivity under 10 was compared with a measurement."}, "notes": ["The indices and the reflectance, at normal incidence, hold well below the gap and above the vibrations, and the polarisability is by Clausius and Mossotti's relation. A single permittivity is a mean over directions, and the single index and the reflectance follow from the mean electronic permittivity. The principal indices are listed lowest first, and the birefringence is their spread.", "Tensors have x along a and y in the plane of a and b, and a Born tensor is that of the atom at its site's listed position, with a row for each direction of the field. An element's sites are numbered in the structure's order.", "The listed frequencies are harmonic, at Γ and transverse, with each degenerate set given once. Stability away from Γ wasn't calculated.", "The remaining notes are on the crystal's structure and ground state.", "The gap in r²SCAN is typically 20 to 30% too narrow, by our tests."], "values": {"static_permittivity": 15.6, "electronic_permittivity": 5.26, "ionic_permittivity": 10.4, "refractive_index": 2.29, "principal_refractive_indices": [2.283, 2.283, 2.313], "birefringence": 0.03, "reflectance_below_the_gap": 0.154, "electronic_polarisability_Å3_per_formula_unit": 18.4, "static_permittivity_tensor": [[16.2, 0, 0], [0, 16.2, 0], [0, 0, 14.4]], "electronic_permittivity_tensor": [[5.21, 0, 0], [0, 5.21, 0], [0, 0, 5.35]], "born_charges_e": [{"site": "Pb1", "mean": 4.07, "tensor": [[3.66, -0.27, 0], [-0.27, 3.66, 0], [0, 0, 4.88]]}, {"site": "Pb2", "mean": 2.85, "tensor": [[2.99, -0.79, 0], [-0.82, 2.74, 0], [0, 0, 2.82]]}, {"site": "O1", "mean": -2.4, "tensor": [[-2.16, -0.4, 0.73], [-0.4, -2.16, -0.73], [0.93, -0.93, -2.88]]}, {"site": "O2", "mean": -2.49, "tensor": [[-3.34, -0.16, 0], [-0.59, -1.73, 0], [0, 0, -2.39]]}], "infrared_active_frequencies_cm-1": [54, 56, 71, 84, 111, 122, 150, 202, 271, 308, 351, 375, 410, 453, 506, 519], "permittivity_that_each_adds": [0.43, 2.24, 0.24, 0.34, 0.01, 0.98, 1.04, 0.01, 1.16, 0.77, 1.4, 0.22, 0.93, 0.39, 0.1, 0.09], "other_optical_frequencies_cm-1": [33, 42, 49, 54, 65, 71, 73, 74, 75, 83, 85, 110, 114, 114, 115, 121, 126, 155, 157, 161, 219, 222, 232, 252, 309, 312, 313, 325, 350, 381, 391, 391, 434, 453, 455, 469, 469, 474, 501, 514, 529, 542, 546, 561], "highest_polar_longitudinal_frequency_cm-1": 554}, "measured": ["The measured highest Raman-active phonon that isn't an LO mode is 548 cm⁻¹, at room temperature, by Raman spectroscopy (Li et al., Materials, 2024).", "A measured frequency includes anharmonicity, which a harmonic one leaves out, and a mode that the measurement doesn't see can lie higher.", "Measured: highest zone-centre phonon 548 cm⁻¹ (minium, powder, 295 K, micro-Raman).", "Measured: refractive index 2.4 (minium, at 589 nm).", "Measured: refractive index 2.5.", "Measured: refractive index 2.42 (at 589 nm).", "Measured: size of the birefringence 0.01 (tetragonal, at 589 nm).", "Measured: static permittivity 17.8 (at 400 MHz).", "Measured: static permittivity 20 (powder, 300 K, dielectric measurement)."], "structure": {"cell": {"a": 8.904, "c": 6.628}, "sites": [["Pb", "4d", 0, 0.5, 0.25], ["Pb", "8h", 0.1453, 0.1642, 0], ["O", "8g", 0.329, 0.829, 0.25], ["O", "8h", 0.0946, 0.6341, 0]], "relaxed_in": "r²SCAN", "starting_structure": "a measured one from the Crystallography Open Database"}, "ground_state": {"method": "r²SCAN", "program": "dft", "energy_above_hull_meV_per_atom": 0, "magnetic_order": "none"}, "notes_on_the_results": {"notes": ["Of the 10.4 that the ions add to the mean permittivity, 2.24 comes from the vibration at 56 cm⁻¹ (kinetic energy 94% Pb), 1.40 from that at 351 cm⁻¹ (91% O) and 1.16 from that at 271 cm⁻¹ (88% O and 12% Pb). The lowest vibration that adds 0.1 or more is at 54 cm⁻¹ (92% Pb), and adds 0.43. The polar vibrations' mean frequency, weighted by what each adds and taken over inverse squares, is 97 cm⁻¹.", "The lowest optical vibration's kinetic energy is 86% Pb and 14% O, and the highest one's 97% O.", "The structure's symmetry forbids piezoelectricity."]}, "run_times": {"this_property": ["r²SCAN DFPT Γ-point phonons, permittivity and Born charges with their ground state (28 atoms, 36 k-points, 288-point k-mesh for the field's response in a reduced basis): 14 min on 16 vCPUs (AMD EPYC)."]}}